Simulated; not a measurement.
{"formula": "Ge2Sb2Te5", "space_group": "P-3m1", "property": "one free layer's structure and bands, and the energy to peel it off the crystal", "method": {"name": "r²SCAN+rVV10, with HSE06 for the gap that is marked so", "program": "dft", "known_error": "In our tests its exfoliation energies lay within the wide scatter of measurements for three crystals and 35% under the one measurement for a fourth, the gaps of 11 monolayers were on average a fifth narrower than tunnelling spectra give on a substrate (which itself narrows them), and the ionisation energies of three dichalcogenides were within 0.15 eV of the usual values on a substrate, so that with the narrow gaps their affinities came out 0.4 to 0.6 eV too large, while wide-gap BN's ionisation energy was 1.5 eV too small. Those tests were all without HSE06."}, "notes": ["The layer's other figures leave out spin–orbit coupling.", "The shortest contact between the crystal's layers is Te–Te.", "The layer was relaxed with about 14 Å of vacuum between its images, keeping its symmetry, and wasn't tested for distortions or unstable vibrations. Its cell is converged to about 0.3% by its stress, with any steps made between relaxations in fixed cells.", "The space group and the ground state are the bulk crystal's, as are the sizes of the errors in the later notes, though their warnings about the method hold for the layer too.", "The remaining notes are on the crystal's structure and ground state.", "A crystal with this formula and space group has been made, but this one began from another, predicted structure, and needn't have the same arrangement of atoms.", "Without spin–orbit coupling, a narrow gap in r²SCAN+rVV10 of a compound of Sb, Te, Hg or Tl can be too wide as well as too narrow.", "With spin–orbit coupling a gap in r²SCAN+rVV10 is usually too narrow, so it needn't be nearer the real one than the gap without."], "caution": "Some of these results are doubtful; see the notes after them.", "values": {"exfoliation_energy_meV_per_Å2": 20.2, "exfoliation_energy_meV_per_atom": 35, "layer_band_gap_eV": 0.77, "layer_gap_is_direct": null, "layer_least_direct_gap_eV": 0.79, "layer_least_direct_gap_at": "a point 0.1 of the way from Γ to M", "layer_band_gap_hse06_eV": 1.01, "layer_band_gap_with_spin_orbit_eV": 0.54, "layer_ionisation_energy_eV": 4.92, "layer_electron_affinity_eV": 4.15, "layer_magnetic_order": "none", "layer_thickness_between_outermost_nuclei_Å": 14.24, "layer_strain_when_freed_percent": -0.3, "layer_spacing_in_the_crystal_Å": 17.21, "shortest_contact_between_layers_Å": 3.88}, "structure": {"free_layer": {"layer_group_in_its_standard_setting": "p-3m1", "cell": {"a": 4.235, "b": 4.235, "gamma": 120.0}, "columns": ["element", "x", "y", "height_Å"], "atoms": [["Ge", 0.3333, 0.6667, -1.717], ["Ge", 0.6667, 0.3333, 1.717], ["Sb", 0.0, 0.0, -5.418], ["Sb", 0.0, 0.0, 5.418], ["Te", 0.3333, 0.6667, -7.118], ["Te", 0.6667, 0.3333, -3.391], ["Te", 0.0, 0.0, 0.0], ["Te", 0.3333, 0.6667, 3.391], ["Te", 0.6667, 0.3333, 7.118]], "relaxed_in": "r²SCAN+rVV10"}, "bulk_crystal": {"cell": {"a": 4.246, "c": 17.214}, "sites": [["Ge", "2d", "1/3", "2/3", 0.0993], ["Sb", "2c", 0, 0, 0.3134], ["Te", "1a", 0, 0, 0], ["Te", "2d", "1/3", "2/3", 0.4126], ["Te", "2d", "1/3", "2/3", 0.8038]], "relaxed_in": "r²SCAN+rVV10", "starting_structure": "a calculated one from the Materials Project"}}, "ground_state": {"method": "r²SCAN+rVV10", "program": "dft", "energy_above_hull_meV_per_atom": 17, "magnetic_order": "none"}, "notes_on_the_results": {"notes": ["The layer's gap comes out indirect, with its valence top at a point 0.3 of the way from Γ to M and its conduction bottom at a point 0.1 of the way from Γ to K, but by under 0.1 eV, too little for the method to settle.", "In HSE06, by the DFT code, at the same positions and without spin–orbit coupling, the layer's gap is 1.01 eV, direct or nearly so. The crystal's gap in HSE06 is 0.53 eV.", "In the DFT code's r²SCAN+rVV10, the layer's gap is 0.54 eV with spin–orbit coupling and 0.77 eV without."]}, "run_times": {"this_property": ["r²SCAN+rVV10 single point, 7 runs (9 atoms): from 9 s to 17 s (both of those: 192 k-points) on 4 vCPUs, summing to 86 s.", "r²SCAN+rVV10 single point (9 atoms, 192 k-points): 11 s on 16 vCPUs (AMD EPYC).", "r²SCAN+rVV10 relaxation in a fixed cell, 3 runs (9 atoms, 64 k-points, cell with vacuum): from 6 s to 7 s (both of those: 5 steps) on 16 vCPUs (AMD EPYC), summing to 20 s.", "r²SCAN+rVV10 single point with band energies, 6 runs (9 atoms, 64 k-points, cell with vacuum): from 5 s (bands at 31 k-points) to 10 s (bands at 52 k-points) on 16 vCPUs (AMD EPYC), summing to 46 s.", "r²SCAN+rVV10 single point with band energies, 6 runs (9 atoms, 64 k-points, cell with vacuum): from 12 s (bands at 21 k-points) to 27 s (bands at 27 k-points) on 4 vCPUs, summing to 1.8 min.", "HSE06 single point with band energies, 3 runs (9 atoms): from 34 s (98 k-points, bands at 4 k-points) to 43 s (49 k-points, bands at 7 k-points, cell with vacuum) on 16 vCPUs (AMD EPYC), summing to 1.9 min.", "r²SCAN+rVV10+SOC single point with band energies, 2 runs (9 atoms, 36 k-points, cell with vacuum): 14 s (bands at 13 k-points) and 16 s (with a search for the band edges over many further k-points) on 16 vCPUs (AMD EPYC).", "Together these used 72 vCPU-minutes."]}}